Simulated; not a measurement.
{"series": "Ions by the loss of X from Se(OSiMe3)X, in the gas", "what_changes": "the ligand X", "about": "These values are gathered from the members' own records, and the series may have further members that aren't given here. A pair of members is compared in the methods that have both. The methods disagree on it if two put it in opposite orders, each by more than any stated margin, and it's otherwise too close to tell if one is within that margin. Signs are counted likewise. A percentage is null where the mean size is within the margin. Agreement between methods doesn't show that they're right.", "quantities": [{"quantity": "the threshold at 0 K of dissociative attachment, with the electron on what is lost, in eV", "methods_and_checks": ["A threshold is the least energy that an electron has to bring for the parts at rest, with no barrier or resonance calculated, and a negative one means that the step gives out energy. Single points in PySCF, in a triple-zeta basis with diffuse functions (quadruple zeta for CCSD(T)), on ωB97X-D3(BJ) structures, with a shared spin–orbit shift and, unless the value is vertical, zero-point energy. A member may never have been made. Each ion has the lowest form that any start reached. Other isomers weren't searched for, and may lie lower. Thresholds of attachment aren't checked against measurements."], "members": [{"member": "e⁻ + SeH(OSiMe3) → Se(OSiMe3) + H⁻ (X = H)", "ωB97M-V": 2.17, "PBE0-D3(BJ)": 2.3, "r²SCAN-D4": 2.22, "B2GP-PLYP-D3(BJ)": 2.35, "CCSD(T)": 2.26}, {"member": "e⁻ + SeMe(OSiMe3) → Se(OSiMe3) + CH3⁻ (X = Me)", "ωB97M-V": 2.5, "PBE0-D3(BJ)": 2.61, "r²SCAN-D4": 2.51, "B2GP-PLYP-D3(BJ)": 2.53, "CCSD(T)": 2.52}, {"member": "e⁻ + SeCl(OSiMe3) → Se(OSiMe3) + Cl⁻ (X = Cl)", "ωB97M-V": -0.95, "PBE0-D3(BJ)": -0.83, "r²SCAN-D4": -0.88, "B2GP-PLYP-D3(BJ)": -0.94, "CCSD(T)": -0.9}], "agreement": {"margin": 0.05, "all methods": {"on_each_member's_sign": {"agree": 3, "disagree": 0}, "on_each_pair's_order": {"agree": 3, "disagree": 0}}, "PBE0-D3(BJ) against ωB97M-V": {"on_each_member's_sign": {"agree": 3, "disagree": 0}, "on_each_pair's_order": {"agree": 3, "disagree": 0}, "mean_difference": 0.12, "mean_absolute_difference_as_percent_of_the_mean_size": 6.4, "mean_absolute_difference_in_changes_between_members_as_percent_of_their_mean_size": 0.6}, "r²SCAN-D4 against ωB97M-V": {"on_each_member's_sign": {"agree": 3, "disagree": 0}, "on_each_pair's_order": {"agree": 3, "disagree": 0}, "mean_difference": 0.0433, "mean_absolute_difference_as_percent_of_the_mean_size": 2.3, "mean_absolute_difference_in_changes_between_members_as_percent_of_their_mean_size": 1.7}, "B2GP-PLYP-D3(BJ) against ωB97M-V": {"on_each_member's_sign": {"agree": 3, "disagree": 0}, "on_each_pair's_order": {"agree": 3, "disagree": 0}, "mean_difference": 0.0733, "mean_absolute_difference_as_percent_of_the_mean_size": 3.9, "mean_absolute_difference_in_changes_between_members_as_percent_of_their_mean_size": 4.9}, "CCSD(T) against ωB97M-V": {"on_each_member's_sign": {"agree": 3, "disagree": 0}, "on_each_pair's_order": {"agree": 3, "disagree": 0}, "mean_difference": 0.0533, "mean_absolute_difference_as_percent_of_the_mean_size": 2.8, "mean_absolute_difference_in_changes_between_members_as_percent_of_their_mean_size": 2.0}}}, {"quantity": "the threshold at 0 K of dissociative ionisation, in eV", "methods_and_checks": ["A threshold is the least energy that an electron has to bring for the parts at rest, with no barrier or resonance calculated, and a negative one means that the step gives out energy. Single points in PySCF, in a triple-zeta basis with diffuse functions (quadruple zeta for CCSD(T)), on ωB97X-D3(BJ) structures, with a shared spin–orbit shift and, unless the value is vertical, zero-point energy. A member may never have been made. Each ion has the lowest form that any start reached. Other isomers weren't searched for, and may lie lower. The check that follows covers only the members that are marked as within it. On 16 measured thresholds of dissociative ionisation (of halomethanes, three hydrides and three carbonyls), ωB97M-V is off by a mean of 0.25 eV (2.1%), which passes the limit of 3% that was set beforehand, as do its trends."], "members": [{"member": "e⁻ + SeH(OSiMe3) → Se(OSiMe3)⁺ + H + 2 e⁻ (X = H)", "ωB97M-V": 10.99, "PBE0-D3(BJ)": 10.84, "r²SCAN-D4": 10.82, "B2GP-PLYP-D3(BJ)": 10.85, "CCSD(T)": 11.08}, {"member": "e⁻ + SeMe(OSiMe3) → Se(OSiMe3)⁺ + CH3 + 2 e⁻ (X = Me)", "ωB97M-V": 10.61, "PBE0-D3(BJ)": 10.5, "r²SCAN-D4": 10.29, "B2GP-PLYP-D3(BJ)": 10.47, "CCSD(T)": 10.67}, {"member": "e⁻ + SeCl(OSiMe3) → Se(OSiMe3)⁺ + Cl + 2 e⁻ (X = Cl)", "ωB97M-V": 10.69, "PBE0-D3(BJ)": 10.64, "r²SCAN-D4": 10.61, "B2GP-PLYP-D3(BJ)": 10.55, "CCSD(T)": 10.71}], "agreement": {"margin": 0.05, "all methods": {"on_each_member's_sign": {"agree": 3, "disagree": 0}, "on_each_pair's_order": {"agree": 2, "disagree": 0, "too_close_to_tell": 1}}, "PBE0-D3(BJ) against ωB97M-V": {"on_each_member's_sign": {"agree": 3, "disagree": 0}, "on_each_pair's_order": {"agree": 3, "disagree": 0}, "mean_difference": -0.103, "mean_absolute_difference_as_percent_of_the_mean_size": 1.0, "mean_absolute_difference_in_changes_between_members_as_percent_of_their_mean_size": 26.3}, "r²SCAN-D4 against ωB97M-V": {"on_each_member's_sign": {"agree": 3, "disagree": 0}, "on_each_pair's_order": {"agree": 3, "disagree": 0}, "mean_difference": -0.19, "mean_absolute_difference_as_percent_of_the_mean_size": 1.8, "mean_absolute_difference_in_changes_between_members_as_percent_of_their_mean_size": 63.2}, "B2GP-PLYP-D3(BJ) against ωB97M-V": {"on_each_member's_sign": {"agree": 3, "disagree": 0}, "on_each_pair's_order": {"agree": 3, "disagree": 0}, "mean_difference": -0.14, "mean_absolute_difference_as_percent_of_the_mean_size": 1.3, "mean_absolute_difference_in_changes_between_members_as_percent_of_their_mean_size": 0.0}, "CCSD(T) against ωB97M-V": {"on_each_member's_sign": {"agree": 3, "disagree": 0}, "on_each_pair's_order": {"agree": 2, "disagree": 0, "too_close_to_tell": 1}, "mean_difference": 0.0567, "mean_absolute_difference_as_percent_of_the_mean_size": 0.5, "mean_absolute_difference_in_changes_between_members_as_percent_of_their_mean_size": 18.4}}}, {"quantity": "the threshold at 0 K of dissociative attachment, with the electron on what remains, in eV", "methods_and_checks": ["A threshold is the least energy that an electron has to bring for the parts at rest, with no barrier or resonance calculated, and a negative one means that the step gives out energy. Single points in PySCF, in a triple-zeta basis with diffuse functions (quadruple zeta for CCSD(T)), on ωB97X-D3(BJ) structures, with a shared spin–orbit shift and, unless the value is vertical, zero-point energy. A member may never have been made. Each ion has the lowest form that any start reached. Other isomers weren't searched for, and may lie lower. Thresholds of attachment aren't checked against measurements."], "members": [{"member": "e⁻ + SeH(OSiMe3) → Se(OSiMe3)⁻ + H (X = H)", "ωB97M-V": 0.92, "PBE0-D3(BJ)": 0.95, "r²SCAN-D4": 0.95, "B2GP-PLYP-D3(BJ)": 0.89, "CCSD(T)": 0.89}, {"member": "e⁻ + SeMe(OSiMe3) → Se(OSiMe3)⁻ + CH3 (X = Me)", "ωB97M-V": 0.54, "PBE0-D3(BJ)": 0.61, "r²SCAN-D4": 0.43, "B2GP-PLYP-D3(BJ)": 0.51, "CCSD(T)": 0.48}, {"member": "e⁻ + SeCl(OSiMe3) → Se(OSiMe3)⁻ + Cl (X = Cl)", "ωB97M-V": 0.62, "PBE0-D3(BJ)": 0.76, "r²SCAN-D4": 0.74, "B2GP-PLYP-D3(BJ)": 0.59, "CCSD(T)": 0.53}], "agreement": {"margin": 0.05, "all methods": {"on_each_member's_sign": {"agree": 3, "disagree": 0}, "on_each_pair's_order": {"agree": 2, "disagree": 0, "too_close_to_tell": 1}}, "PBE0-D3(BJ) against ωB97M-V": {"on_each_member's_sign": {"agree": 3, "disagree": 0}, "on_each_pair's_order": {"agree": 3, "disagree": 0}, "mean_difference": 0.08, "mean_absolute_difference_as_percent_of_the_mean_size": 11.5, "mean_absolute_difference_in_changes_between_members_as_percent_of_their_mean_size": 28.9}, "r²SCAN-D4 against ωB97M-V": {"on_each_member's_sign": {"agree": 3, "disagree": 0}, "on_each_pair's_order": {"agree": 3, "disagree": 0}, "mean_difference": 0.0133, "mean_absolute_difference_as_percent_of_the_mean_size": 12.5, "mean_absolute_difference_in_changes_between_members_as_percent_of_their_mean_size": 60.5}, "B2GP-PLYP-D3(BJ) against ωB97M-V": {"on_each_member's_sign": {"agree": 3, "disagree": 0}, "on_each_pair's_order": {"agree": 3, "disagree": 0}, "mean_difference": -0.03, "mean_absolute_difference_as_percent_of_the_mean_size": 4.3, "mean_absolute_difference_in_changes_between_members_as_percent_of_their_mean_size": 0.0}, "CCSD(T) against ωB97M-V": {"on_each_member's_sign": {"agree": 3, "disagree": 0}, "on_each_pair's_order": {"agree": 2, "disagree": 0, "too_close_to_tell": 1}, "mean_difference": -0.06, "mean_absolute_difference_as_percent_of_the_mean_size": 8.7, "mean_absolute_difference_in_changes_between_members_as_percent_of_their_mean_size": 15.8}}}]}